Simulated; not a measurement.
{"formula": "LaNiRhGaSb", "space_group": "P4/nmm", "property": "plasma frequency and Fermi velocity", "method": {"name": "r²SCAN", "program": "The DFT code and BoltzTraP2 26.3.1", "known_error": "In our tests on 28 metals, its plasma frequencies missed the measured ones by 13% in the median and were mostly too high, most of all in the magnets Fe and FeSn, at 1.7 and 2.6 times the measured."}, "notes": ["BoltzTraP2 interpolated the bands from 4720 irreducible k-points. The sums over the Fermi surface are at 300 K, without spin–orbit coupling. The plasma frequency is Drude's, unscreened. All electrons are taken to have one mean free path λ, which isn't calculated. Correlations that make electrons heavier are left out."], "structure": {"origin_choice": 2, "cell": {"a": 4.315, "c": 10.354}, "sites": [["La", "2c", 0.25, 0.25, 0.2673], ["Ni", "2c", 0.25, 0.25, 0.6135], ["Rh", "2a", 0.75, 0.25, 0], ["Ga", "2b", 0.75, 0.25, 0.5], ["Sb", "2c", 0.25, 0.25, 0.8539]], "relaxed_in": "r²SCAN", "starting_structure": "a calculated one from the Open Quantum Materials Database"}, "values": {"plasma_frequency_eV": 3.46, "rms_fermi_velocity_1e5_m_per_s": 3.87, "resistivity_times_mean_free_path_1e-16_ohm_m2": 16.8, "lowest_plasma_frequency_eV": 2.51, "highest_plasma_frequency_eV": 3.85, "resistivity_times_mean_free_path_along_best_axis_1e-16_ohm_m2": 13.4, "resistivity_times_mean_free_path_along_worst_axis_1e-16_ohm_m2": 34.4}, "ground_state": {"method": "r²SCAN", "program": "dft", "energy_above_hull_meV_per_atom": 101, "magnetic_order": "none"}, "notes_on_the_results": {"notes": ["The plasma frequency is 3.85 eV in the ab plane and 2.51 along c, with a root mean square of 3.46. On their own k-mesh, these sums have 0.59 states per eV and atom at the Fermi level.", "The resistivity times λ is 13.4 × 10⁻¹⁶ Ω m² in the ab plane and 34.4 along c, with a harmonic mean of 16.8."]}, "run_times": {"this_property": ["r²SCAN single point with band energies (10 atoms, 256 k-points, bands at 50 k-points): 37 s on 4 vCPUs (Intel Xeon).", "r²SCAN single point with band energies, 14 runs (10 atoms, 256 k-points): from 16 s (bands at 115 k-points) to 58 s (bands at 660 k-points) on 16 vCPUs, summing to 9.1 min.", "BoltzTraP2, band interpolation and Boltzmann transport, 5 runs (10 atoms, 8 bands): from 3 s (50 irreducible k-points) to 20 s (1,768 irreducible k-points) on 4 vCPUs (Intel Xeon), summing to 37 s.", "BoltzTraP2, band interpolation and Boltzmann transport (10 atoms, 8 bands, 4,720 irreducible k-points): 94 s on 32 vCPUs (Intel Xeon).", "Together these used 3.3 vCPU-hours."]}}